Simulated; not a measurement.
{"formula": "BaMnO3", "space_group": "P6_3/mmc", "property": "relaxed structure and ground state", "method": {"name": "PBE+D3", "program": "dft", "in_general": "The crystal is relaxed with density functional theory in a plane-wave PAW code, using PBE+D3, with spin. That is PBE, a GGA functional, with the D3(BJ) correction for dispersion forces. DFT starts from a learned potential's guess (PET-MAD or PET-OMat) where that lies near the starting structure, and from the starting structure too where the guess goes far. A few collinear magnetic orders are tried wherever a moment survives, and the relaxation keeps the starting symmetry unless such an order lowers it. All this is at 0 K, for perfectly ordered crystals, without zero-point energy, spin–orbit coupling or a Hubbard U."}, "structure": {"cell": {"a": 5.698, "c": 4.787}, "sites": [["Ba", "2c", "1/3", "2/3", 0.25], ["Mn", "2a", 0, 0, 0], ["O", "6h", 0.8499, 0.6998, 0.25]], "relaxed_in": "PBE+D3", "starting_structure": "a calculated one from the Materials Project", "before_relaxation": {"space_group": "P6_3mc", "cell": {"a": 5.721, "c": 4.882}, "sites": [["Ba", "2b", "1/3", "2/3", 0], ["Mn", "2a", 0, 0, 0.2344], ["O", "6c", 0.1477, 0.8523, 0.4842]]}}, "values": {"volume_Å3_per_atom": 13.46, "density_g_per_cm3": 5.93, "formation_energy_eV_per_atom": -2.4, "band_gap_eV": 1.83, "least_direct_gap_eV": 2.03, "magnetic_order": "antiferromagnetic", "net_spin_moment_μB_per_formula_unit": 0.0, "largest_atomic_spin_moment_μB": 2.18}, "measured": ["Measured at an unlisted temperature: a = 5.699 Å and c = 4.815 Å (Cussen and Battle, Chemistry of Materials 12, 831, 2000; COD 4002228). The relaxed volume is 0.6% smaller. In the measured cell, the relaxed fractional coordinates put every atom within 0.01 Å of its measured place."], "notes_on_the_results": {"notes": ["Relaxed BaMnO₃: space group P6_3/mmc, 10 atoms in the primitive cell, 13.46 Å³ per atom, 5.93 g/cm³", "The crystal began in space group P6_3mc with 10 atoms in the primitive cell, and ended within 0.03 Å of this higher symmetry.", "Neighbours: Ba has 12 O (6 at 2.85 and 6 at 3.00 Å) [BaO₁₂ anticuboctahedron]. Mn has 6 O at 1.90 Å and 2 Mn at 2.39 Å [MnO₆ octahedron, angles 85 to 95°]. O has 2 Mn at 1.90 Å (78° apart) and 4 Ba (2 at 2.85 and 2 at 3.00 Å). The shortest Ba–Mn distance is 3.50 Å.", "DFT ends in this structure both from the starting structure and from a learned potential's guess.", "Formation energy: −2.400 eV per atom, from bcc Ba (space group Im-3m), antiferromagnetic γ-Mn (space group I4/mmm, not its usual form) and O₂ molecules.", "Magnetism: antiferromagnetic, with no net moment. Spins are opposed in all of the Mn–Mn pairs at 2.39 Å. The spins form alternating (102) layers, 2.2 Å apart. The moments within atomic spheres, whose radii are about 0.4 of each atom's shortest bond and so grow with it, are Mn ±2.18 μB.", "This is the lowest state found from 12 collinear starts. On the structure relaxed from parallel spins, rougher runs with fewer k-points give the states these energies in meV per Mn, by the share of Mn–Mn pairs that are opposed: this order (all at 2.45 Å and 2/3 at 5.69 Å), −227; all at 2.45 Å and none at 5.69 Å, −224; half at 2.45 Å and 2/3 at 5.69 Å, −122; half at 2.45 Å and none at 5.69 Å, −120; parallel, 0. With each relaxed and with the full k-points, this state lies 252 meV per Mn below parallel spins. The list leaves out further states, from −3.9 up.", "Band gap (PBE+D3): 1.83 eV, indirect. The least direct gap is 2.03 eV. That is in the zone of the magnetic cell, which is twice as large as the crystal's primitive cell and folds its bands."]}, "run_times": {"this_calculation": ["The learned potential PET-OMat, first guess at the structure, which DFT may not use (10 atoms): 10 s on 4 vCPUs (Intel Xeon).", "PBE+D3 single point, 19 runs: from 4 s (10 atoms, 5×5×5 k-mesh, light settings) to 40 s (20 atoms, 108 k-points, spin-polarised, light settings) on 4 vCPUs, summing to 4.8 min.", "PBE+D3 single point, 2 runs (20 atoms, 108 k-points, spin-polarised, light settings): 12 s each on 16 vCPUs (Intel Xeon).", "PBE+D3 relaxation, 2 runs (10 atoms, spin-polarised): 9 s (80 k-points, 4 steps) and 20 s (150 k-points, 7 steps) on 4 vCPUs.", "PBE+D3 relaxation, 5 runs (20 atoms, spin-polarised): from 9 s (36 k-points, 6 steps) to 17 s (32 k-points, 5 steps) on 16 vCPUs (AMD EPYC), summing to 61 s.", "PBE+D3 single point with band energies, 2 runs (20 atoms, 144 k-points, spin-polarised): 18 s (bands at 28 k-points) and 37 s (bands at 72 k-points) on 16 vCPUs (AMD EPYC).", "s-dftd3, D3 dispersion energies at several volumes (10 atoms): 1 s on 4 vCPUs (Intel Xeon).", "Together these used 59 vCPU-minutes."]}}